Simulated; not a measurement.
{"formula": "MoRh6Ga", "space_group": "P4/mmm", "property": "relaxed structure and formation energy", "method": {"name": "r²SCAN", "program": "dft", "known_error": "On alloys and other crystals with few anions or none in our tests, it missed measured formation enthalpies by 0.05 eV per atom and volumes by 1.5% on average. Its competing phases and elements may have used any of our builds. Put on one zero, their energies agreed within 0.13 meV per atom in nine of ten, but about one magnetic run in fifty ended in another state."}, "notes": ["A learned potential took the relaxation's first steps, and DFT finished it. No distortion of lower symmetry was looked for, except any that an order of spins or orbitals brings, so the crystal may be unstable against one.", "The hull is built from a list of measured and predicted phases of these elements, in the same method. Most of those were relaxed by a learned potential and then loosely by DFT, which in a few left the potential's cell as it was.", "In our tests the cohesive energies of 22 transition metals missed by 0.4 eV per atom on average, and a compound carries its elements' errors in proportion.", "The states at the Fermi level are averaged over about 0.1 eV.", "A label such as Rh1 counts that element's sites, in the structure's order.", "The formation energy is relative to bcc Mo, fcc Rh and α-Ga.", "Our list of phases has no other structure of this formula, so none was compared."], "values": {"formation_energy_eV_per_atom": -0.329, "energy_above_hull_meV_per_atom": 0, "cohesive_energy_eV_per_atom": 5.47, "band_gap_eV": 0.0, "states_at_fermi_level_per_eV_per_atom": 0.61, "unenhanced_sommerfeld_coefficient_mJ_per_K2_per_mol_of_atoms": 1.43, "density_g_per_cm3": 11.71, "volume_Å3_per_atom": 13.89, "magnetic_order": "none", "dimensions_of_bonding": 3, "is_polar": false, "nearest_neighbours_Å": {"Rh–Rh": 2.67, "Mo–Rh": 2.68, "Rh–Ga": 2.7}, "neighbours": {"Mo": "12 Rh (8 at 2.68 and 4 at 2.70 Å) [cuboctahedron]", "Rh1": "8 Rh at 2.70 Å, 2 Mo at 2.70 Å and 2 Ga at 2.70 Å [cuboctahedron]", "Rh2": "8 Rh (2 at 2.67, 4 at 2.70 and 2 at 2.74 Å), 2 Mo at 2.68 Å and 2 Ga at 2.71 Å [cuboctahedron]", "Ga": "12 Rh (4 at 2.70 and 8 at 2.71 Å) [cuboctahedron]"}, "shortest_distances_of_other_pairs_Å": {"Mo–Mo": 3.8, "Ga–Ga": 3.8, "Mo–Ga": 3.82}, "lowest_mixture_of_other_formulas": [{"formula": "MoRh8", "space_group": "I4/mmm", "share_of_atoms": 0.45, "formation_energy_eV_per_atom": -0.137, "structure_is_from": "OQMD"}, {"formula": "MoRh3", "space_group": "P6_3/mmc", "share_of_atoms": 0.3, "formation_energy_eV_per_atom": -0.262, "structure_is_from": "the Materials Project"}, {"formula": "RhGa", "space_group": "Pm-3m", "share_of_atoms": 0.25, "formation_energy_eV_per_atom": -0.727, "structure_is_from": "the Materials Project"}], "energy_above_that_mixture_meV_per_atom": -7}, "structure": {"cell": {"a": 5.406, "c": 3.801}, "sites": [["Mo", "1a", 0, 0, 0], ["Rh", "2f", 0, 0.5, 0], ["Rh", "4k", 0.247, 0.247, 0.5], ["Ga", "1c", 0.5, 0.5, 0]], "relaxed_in": "r²SCAN", "before_relaxation": {"source": "a guess, made by putting other elements into another crystal's structure, and relaxing or resizing it with learned potentials", "space_group": "P4/mmm", "cell": {"a": 5.391, "c": 3.818}, "sites": [["Mo", "1a", 0, 0, 0], ["Rh", "2f", 0, 0.5, 0], ["Rh", "4k", 0.2484, 0.2484, 0.5], ["Ga", "1c", 0.5, 0.5, 0]]}}, "notes_on_the_results": {"notes": ["The relaxed crystal is itself among the listed phases, one built by analogy with a form of ScMoRh₆.", "No lower state came from starting with parallel spins."]}, "run_times": {"relaxation_and_ground_state": ["The learned potential PET-MAD, first guess at the structure, which DFT may not use (8 atoms): 7 s on 4 vCPUs (AMD EPYC).", "r²SCAN single point, 5 runs (8 atoms): from 8 s (72 k-points, spin-polarised) to 18 s (784 k-points) on 4 vCPUs (Intel Xeon), summing to 64 s.", "r²SCAN relaxation (8 atoms, 350 k-points, 6 steps): 20 s on 4 vCPUs (Intel Xeon).", "r²SCAN single point with band energies (8 atoms, 384 k-points, bands at 198 k-points): 16 s on 4 vCPUs (Intel Xeon).", "Together these used 7.1 vCPU-minutes."]}}